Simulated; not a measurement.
{"formula": "VIr", "space_group": "Cmmm", "property": "relaxed structure and ground state", "method": {"name": "rev-vdW-DF2", "program": "VASP 6.6.1", "in_general": "The crystal is relaxed with density functional theory in VASP, a plane-wave PAW code, using rev-vdW-DF2, a nonlocal van der Waals functional, with spin. DFT starts from a learned potential's guess (PET-MAD or PET-OMat) where that lies near the starting structure, and from the starting structure too where the guess goes far. A few collinear magnetic orders are tried wherever a moment survives, and the relaxation keeps the starting symmetry unless such an order lowers it. All this is at 0 K, for perfectly ordered crystals, without zero-point energy, spin–orbit coupling or a Hubbard U. VASP gives the energies, forces and stresses, and our own optimiser moves the atoms and the cell, with the stress corrected for the finite cutoff."}, "values": {"volume_Å3_per_atom": 13.6, "density_g_per_cm3": 14.84, "formation_energy_eV_per_atom": -0.535, "band_gap_eV": 0.0, "magnetic_order": "none"}, "structure": {"cell": {"a": 5.791, "b": 6.716, "c": 2.798}, "sites": [["V", "4g", 0.2035, 0, 0], ["Ir", "4j", 0, 0.2842, 0.5]], "relaxed_in": "rev-vdW-DF2", "starting_structure": "a measured one from the Crystallography Open Database", "before_relaxation": {"space_group": "Cmmm", "cell": {"a": 5.791, "b": 6.756, "c": 2.796}, "sites": [["V", "4g", 0.22, 0, 0], ["Ir", "4j", 0, 0.28, 0.5]]}}, "measured": ["Measured at an unlisted temperature: a = 5.791 Å, b = 6.756 Å and c = 2.796 Å (Giessen and Grant, Acta Crystallographica 18, 1080, 1965; COD 2310206). The relaxed volume is 0.5% smaller. In the measured cell, the relaxed fractional coordinates put every atom within 0.10 Å of its measured place."], "notes_on_the_results": {"notes": ["Relaxed VIr: space group Cmmm, 4 atoms in the primitive cell, 13.60 Å³ per atom, 14.84 g/cm³", "Neighbours: V has 3 V (1 at 2.36 and 2 at 2.80 Å) and 8 Ir (4 at 2.64 and 4 at 2.65 Å). Ir has 8 V (4 at 2.64 and 4 at 2.65 Å) and 5 Ir (2 at 2.80, 1 at 2.90 and 2 at 2.93 Å).", "Formation energy: −0.535 eV per atom, from bcc V (space group Im-3m) and fcc Ir (space group Fm-3m).", "Magnetism: no moments. No lower state came from starting with parallel or opposed spins.", "Band gap (rev-vdW-DF2): none, so it is a metal. The density of states at the Fermi level, averaged over about 0.1 eV, is 0.62 per eV per atom."]}, "run_times": {"this_calculation": ["VASP, rev-vdW-DF2 single point, 11 runs (light settings): from 24 s (4 atoms, 80 k-points, spin-polarised) to 2.5 min (8 atoms, 6×6×6 k-mesh, spin-polarised) on 16 vCPUs, summing to 13 min.", "The learned potential PET-OMat, finite-difference Hessian to precondition DFT's relaxation, 2 runs (4 atoms): 7 to 12 s each on 4 vCPUs (AMD EPYC).", "VASP, rev-vdW-DF2 relaxation, 2 runs (4 atoms, 3 steps): 96 s (350 k-points) and 4.4 min (1,944 k-points) on 16 vCPUs (AMD EPYC).", "VASP, rev-vdW-DF2 single point with band energies (4 atoms, 784 k-points, bands at 347 k-points): 2.1 min on 16 vCPUs (Intel Xeon).", "Together these used 5.6 vCPU-hours."]}}